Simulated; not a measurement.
{"formula": "CrRuZn", "space_group": "I4mm", "property": "magnetocrystalline anisotropy and orbital moments", "method": {"name": "r²SCAN with spin–orbit coupling, in the projected form, by second variation, summed by tetrahedra", "program": "dft", "known_error": "On 20 ferromagnetic metals in our tests, given their measured structures and orders, it had the measured easy direction for 16 and the anisotropy constant within a factor of two for 10, but another order can reverse its sign. r²SCAN has no unique form for spins that can tilt. On 60 random magnets with small cells, in the DFT code but with smearing, older PAW data and coarser k-meshes, the spin–orbit part in its multicollinear form, which we trust less, differed from the projected form's by a median of 21%, and had the other sign for 6. In the projected form, second variation came within 10% of self-consistent runs for 56 of the 58 of those that had both."}, "notes": ["The anisotropy is for 0 K, and includes the dipolar energy. We haven't tested the orbital moments against measurements.", "The remaining notes are on the crystal's structure and ground state.", "r²SCAN puts the magnetic metals Cr, Fe and Co too low in energy beside many of their compounds, so one that has been made can seem unstable, most of all where that element is among its competing phases.", "r²SCAN can give a metal moments that are too large, or that the real one lacks, and can choose the wrong order.", "r²SCAN's large moments on Cr made several metals' volumes over 5% too large in our tests."], "structure": {"cell": {"a": 3.046, "c": 8.665}, "sites": [["Cr", "2a", 0, 0, 0], ["Ru", "2a", 0, 0, 0.3431], ["Zn", "2a", 0, 0, 0.6724]], "relaxed_in": "r²SCAN", "starting_structure": "a calculated one from the Alexandria database"}, "values": {"anisotropy_constant_MJ_per_m3": 0.54, "anisotropy_energy_meV_per_magnetic_atom": 0.14, "easy_axis": "c", "direction_is_clear_of_the_k_point_error": true, "orbital_moments_μB": {"spins along c": {"Cr": 0.009, "Ru": 0.051}, "spins along a": {"Cr": 0.006, "Ru": 0.032}}}, "ground_state": {"method": "r²SCAN", "program": "dft", "energy_above_hull_meV_per_atom": 68, "magnetic_order": "antiferromagnetic"}, "notes_on_the_results": {"notes": ["In the calculated order, spins are parallel out to 4.31 Å, and opposed in all of the Cr–Cr pairs at 4.84 Å and in none at 6.09 Å. The real crystal's pattern can be another.", "Spin–orbit coupling is added to the collinear state by second variation. In r²SCAN the spin moments within atomic spheres are Cr ±2.61, Ru ±0.34 μB. The magnetic atoms are taken to be those of Cr.", "The easy axis is c. Spins at right angles to it, along a, cost 0.136 meV per magnetic atom more, so K = 0.54 MJ/m³, to within about 0.03 from the k-points and how they are summed.", "In meV per magnetic atom, the energy along a less that along c is made of +0.219 from spin–orbit coupling in second variation with smearing, +0.000 from removing the smearing and −0.083 from the dipolar fields between the atoms (without a sample's shape). Half the change in each element's spin–orbit energy is Cr −0.166, Ru +0.363, Zn +0.013. That splits what two elements cause together equally between them, and would add up to the first part if second order were exact.", "Orbital moments are means over a site's atoms, projected on orthogonalised (Löwdin) atomic orbitals, in second variation, and positive where parallel to the atom's spin.", "The dipolar part is summed over the spin density of the run without spin–orbit coupling. It leaves out each atom's field on itself, taking an atom to be all the points that lie nearest to it.", "In its projected form, r²SCAN sees the spin density only along the direction that is being tested, so a tilt of the spins away from that direction has no exchange field.", "The finest k-mesh has 3,456 points. The directions' energies are summed on it by tetrahedra, which have no smearing but converge more slowly with the k-mesh. The density, the spin and orbital moments and the elements' shares have a Gaussian smearing of 0.1 eV. The PAW data and the cutoff, of 528 eV, are the defaults of the DFT code."]}, "run_times": {"this_property": ["r²SCAN single point (6 atoms, 432 k-points, spin-polarised): 15 s on 4 vCPUs (Intel Xeon).", "NumPy and SciPy, dipolar sum over the spin density: 2 s on 4 vCPUs (Intel Xeon).", "r²SCAN single point with force-theorem magnetic anisotropy, continued from the converged state (6 atoms, 432 k-points, 3,456-point k-mesh for the non-self-consistent bands, spin-polarised): 3.9 min on 4 vCPUs (Intel Xeon).", "Together these used 17 vCPU-minutes."]}}